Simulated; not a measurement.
{"formula": "PdPtAgZn", "space_group": "P4mm", "property": "plasma frequency and Fermi velocity", "method": {"name": "r²SCAN", "program": "The DFT code and BoltzTraP2 26.3.1", "known_error": "In our tests on 28 metals, its plasma frequencies missed the measured ones by 13% in the median and were mostly too high, most of all in the magnets Fe and FeSn, at 1.7 and 2.6 times the measured."}, "notes": ["BoltzTraP2 interpolated the bands from 315 irreducible k-points. The sums over the Fermi surface are at 300 K, without spin–orbit coupling. The plasma frequency is Drude's, unscreened. All electrons are taken to have one mean free path λ, which isn't calculated. Correlations that make electrons heavier are left out."], "values": {"plasma_frequency_eV": 7.12, "rms_fermi_velocity_1e5_m_per_s": 10.2, "resistivity_times_mean_free_path_1e-16_ohm_m2": 10.3, "lowest_plasma_frequency_eV": 7.0, "highest_plasma_frequency_eV": 7.35, "resistivity_times_mean_free_path_along_best_axis_1e-16_ohm_m2": 10.2, "resistivity_times_mean_free_path_along_worst_axis_1e-16_ohm_m2": 10.3}, "structure": {"cell": {"a": 2.897, "c": 7.178}, "sites": [["Pd", "1a", 0, 0, 0], ["Pt", "1a", 0, 0, 0.4472], ["Ag", "1b", 0.5, 0.5, 0.7264], ["Zn", "1b", 0.5, 0.5, 0.2227]], "relaxed_in": "r²SCAN", "starting_structure": "a calculated one from the Alexandria database"}, "ground_state": {"method": "r²SCAN", "program": "dft", "energy_above_hull_meV_per_atom": 12, "magnetic_order": "none"}, "notes_on_the_results": {"notes": ["The plasma frequency is 7.00 eV in the ab plane and 7.35 along c, with a root mean square of 7.12. On their own k-mesh, these sums have 0.28 states per eV and atom at the Fermi level.", "The resistivity times λ is 10.2 × 10⁻¹⁶ Ω m² in the ab plane and 10.3 along c, with a harmonic mean of 10.3."]}, "run_times": {"this_property": ["r²SCAN single point with band energies, 3 runs (4 atoms, 726 k-points): from 12 s (bands at 126 k-points) to 22 s (bands at 315 k-points) on 4 vCPUs (AMD EPYC), summing to 54 s.", "BoltzTraP2, band interpolation and Boltzmann transport, 2 runs (4 atoms, 5 bands): 12 s (126 irreducible k-points) and 12 s (315 irreducible k-points) on 4 vCPUs (Intel Xeon).", "Together these used 5.2 vCPU-minutes."]}}